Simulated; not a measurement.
{"property": "adsorption energy", "adsorbate": "Co(CO)3(NO)", "adsorbate_name": "tricarbonyl(nitrosyl)cobalt", "adsorbate_formula": "C3CoNO4", "surface": "bare anatase TiO₂(101)", "series": ["Adsorption of compounds of Co on bare anatase TiO₂(101), changing the ligands", "Adsorption of Co(CO)3(NO) on bare oxides, changing the oxide"], "definition": "The energy of the slab with one adsorbate, less those of the relaxed clean slab and the free adsorbate, so that a negative one means binding. It has no zero-point, thermal or spin–orbit term.", "method": "Plane-wave PAW DFT, with a dipole correction and Gaussian smearing of 0.01 eV, extrapolated to none. r²SCAN+rVV10 relaxed the slabs at a cutoff of 570 eV with the Γ point. rev-vdW-DF2, RPBE-D3, HSE06-D3 and ωB97M-V are self-consistent single points on those structures, at 510 eV (570 for ωB97M-V). D3 is the dftd3 library's, with zero damping for RPBE and Becke–Johnson damping for HSE06. The free adsorbate is in a box, at Γ, relaxed from a conformer that the learned potential OrbMol chose. The DFT code's cutoffs are the middle of a smooth edge, and its single points have its search for lower electronic states. The slab's runs have no spin, and that with the adsorbate was tested for a magnetic state.", "slab": "The slab was cut from the bulk crystal, with 4 corrugated layers, of which the lowest is held. Its back is bare and relaxed. Its cell has 96 O and 48 Ti, and one adsorbate on one side, which is 0.86 per nm².", "search": "The learned potential PET-MAD with D3 and another learned potential proposed poses from 240 starts and 48 further moves. DFT took a few steps in 10 trials, and went on to relax 5. The search was for the whole molecule, and didn't look for its reactions, whose products may lie much lower. Starts were put in contact, so a barrier may lie between the gas and a structure here.", "known_errors": "Against 25 measured energies of small molecules on bare MgO, TiO₂ and ZnO, r²SCAN+rVV10 passed our check. It missed them by 0.12 eV on average (20% of their mean), always binding too strongly, and changes between like cases by 0.08 eV (23%). The other methods' errors in the energies were 9% in rev-vdW-DF2, 17% in RPBE-D3, 24% in HSE06-D3 and 19% in ωB97M-V. None of those adsorbates had Co, so this case counts as unchecked. In 76 adsorptions of molecules on silicon and, less often, its oxide and nitride, mostly weak ones, the mean differences from our values corrected to CCSD(T) were 8% (0.05 eV) for r²SCAN+rVV10, 10% for rev-vdW-DF2, 12% for ωB97M-V, 15% for RPBE-D3 and 17% for HSE06-D3. In 70 random cases, two searches that were at least as thorough as this one differed by over 0.05 eV in five (by up to 1.2 eV, or about 50%), and in a sixth only one of them found a minimum with the molecule whole. So a lower structure is missed in a few per cent or more. In 25 cases, 1.3 to 2 times the area moved the energy by 0.02 eV on average (1%), and 0.19 at most. In 27 cases on nine crystalline faces, a slab half as thick again moved it by 0.01 eV on average (1%) and 0.08 at most, but on rutile TiO₂(110) the thickness moved it by up to 0.3 eV (12%).", "adsorption_energy_eV": {"r²SCAN+rVV10": -0.76, "rev-vdW-DF2": -0.53, "RPBE-D3": -0.45, "HSE06-D3": -0.76, "ωB97M-V": -0.74}, "agreement": "The 5 functionals agree on the sign. They span 0.31 eV, or 41% of r²SCAN+rVV10's value.", "log10_of_the_desorption_rate_per_s": {"about": "Only an estimate, which takes the binding energy for the barrier. Its prefactor of 1e16 per second is assumed, and could be off by two or three powers of ten. Each 0.1 eV of error in the energy is about another, and r²SCAN+rVV10 mostly binds too strongly, so the true rate is probably higher, and may lie outside the range. A reaction may come first.", "150 °C": {"r²SCAN+rVV10": 7, "range_over_the_functionals": [7, 11]}, "300 °C": {"r²SCAN+rVV10": 9, "range_over_the_functionals": [9, 12]}}, "in_r²SCAN+rVV10": {"geometry": {"about": "A bond here is a distance within 0.4 Å of the sum of two covalent radii, or 0.3 Å with H.", "binding": "2 of its O are each bonded to 1 Ti of the surface.", "bonds_to_the_surface": {"adsorbate O (which had bonds to 1 C) to surface Ti (which had bonds to 5 O)": {"ang": [2.55, 2.56], "bond_index_ICOBI": [0.1, 0.1]}}, "height_of_its_lowest_O_over_the_outermost_O_ang": 1.49, "its_most_changed_bonds_free_and_adsorbed_ang": {"Co–C": [[1.782, 1.763], [1.782, 1.765], [1.782, 1.795]]}, "largest_move_in_the_slab_but_for_H_ang": {"Ti": 0.05}, "shortest_distance_to_its_periodic_images_ang": 6.63}, "parts_of_the_energy_eV": {"straining_the_slab": 0.05, "straining_the_adsorbate": 0.05, "joining_the_two_in_those_shapes": -0.86}, "rVV10's_term_within_the_whole_eV": -0.38, "bader_charges_e": {"net_on_the_adsorbate's_atoms": 0.0, "at_its_closest_bonds_before_and_after": {"adsorbate O (which had bonds to 1 C)": [-1.18, -1.22], "surface Ti (which had bonds to 5 O)": [2.29, 2.31]}}, "dipole_of_the_free_adsorbate_debye": 0.54, "shift_of_the_vacuum_level_on_adsorption_eV": -0.64, "other_relaxed_structures": [{"binding": "3 of its O are each bonded to 1 Ti of the surface; 1 of its C is bonded to 1 O of the surface.", "closest_bonds": ["adsorbate O (which had bonds to 1 C) to surface Ti (which had bonds to 5 O), 2.06 Å", "adsorbate C (which had bonds to 1 Co and 1 O) to surface O (which had bonds to 2 Ti), 1.35 Å"], "energy_from_the_same_zero_eV": -0.4}], "structure": {"about": "In Å, from the slab's nearest atom, with z along the outward normal.", "cell_ang": [[11.325, 0.0, 0.0], [0.0, 10.247, 0.0], [0.0, 0.0, 34.0]], "adsorbate": ["Co -1.88 -2.20 4.04", "C -3.18 -1.57 3.03", "O -3.93 -1.09 2.31", "C -0.59 -1.55 3.03", "O 0.15 -1.05 2.31", "C -1.85 -3.95 3.63", "O -1.83 -5.06 3.37", "N -1.88 -1.83 5.64", "O -1.88 -1.54 6.75"], "nearest_atoms_of_the_slab": ["Ti 0.00 0.00 0.00", "Ti -3.79 0.00 0.00", "O 1.89 -0.50 0.13", "O -5.69 -0.50 0.14", "O -1.90 -3.49 0.80", "O -1.90 -0.51 0.18", "O -0.01 1.62 0.85", "O -3.79 -1.94 -0.62", "O -0.01 -1.94 -0.62", "O -3.79 1.62 0.85", "O -5.66 -3.51 0.82", "O 1.86 -3.51 0.82", "Ti -1.90 -5.11 -0.06", "Ti -5.67 -2.34 -0.61", "Ti 1.88 -2.34 -0.61", "O -0.01 -5.62 0.18", "O -3.78 -5.62 0.18", "Ti -1.90 -2.32 -0.63"]}}, "orbital_levels_from_the_vacuum_eV": {"about": "A thin slab's edges differ from a thick crystal's, and may be those of either face. An empty level within 1.2 eV of the vacuum is left out.", "r²SCAN+rVV10": {"clean_slab_over_the_whole_zone": {"highest_filled": -7.73, "lowest_empty": -4.96}, "free_adsorbate": {"highest_filled": -6.6, "lowest_empty": -3.25}, "clean_slab_on_the_mesh": {"highest_filled": -7.85, "lowest_empty": -4.96}, "with_the_adsorbate_on_the_mesh": {"highest_filled": -6.65, "lowest_empty": -4.33, "shares_of_those_on_the_adsorbate": [0.99, 0.0]}}, "HSE06": {"clean_slab_over_the_whole_zone": {"highest_filled": -8.46, "lowest_empty": -4.55}, "free_adsorbate": {"highest_filled": -7.08, "lowest_empty": -2.65}, "clean_slab_on_the_mesh": {"highest_filled": -8.58, "lowest_empty": -4.55}, "with_the_adsorbate_on_the_mesh": {"highest_filled": -7.13, "lowest_empty": -4.01, "shares_of_those_on_the_adsorbate": [0.99, 0.0]}}}, "runs_below": "They are those on the slab with its adsorbate, and any that ran out of memory. The references' had like inputs, and are left out with their warnings. The first steps were stopped after six on purpose, which the DFT code can call a failure.", "run_times": ["relaxations with a learned potential, and not DFT (153 atoms): 30 s on one shared H100.", "search for poses with the learned potential PET-MAD-S 1.6.0 and D3 (153 atoms): 1,733 s on 16 vCPUs (AMD EPYC).", "r²SCAN+rVV10 first steps from several poses in the DFT code, 3 runs (153 atoms): 576 to 1,154 s each on 8 vCPUs (Intel Xeon).", "r²SCAN+rVV10 relaxation, 4 runs (153 atoms): 178 to 770 s each on 8 vCPUs (AMD EPYC, Intel Xeon).", "run in the DFT code that needed more memory, 3 runs: 236 to 606 s each on 8 vCPUs (AMD EPYC, Intel Xeon).", "r²SCAN+rVV10 single point, 2 runs (153 atoms): 289 to 411 s each on 16 vCPUs (AMD EPYC, Intel Xeon).", "r²SCAN+rVV10 single point (153 atoms): 551 s on 8 vCPUs (AMD EPYC).", "rev-vdW-DF2 and RPBE single points (153 atoms): 72 s on 8 vCPUs (Intel Xeon).", "HSE06 single point (153 atoms): 1,171 s on 8 vCPUs (AMD EPYC).", "ωB97M-V single point (153 atoms): 3,995 s on 16 vCPUs (Intel Xeon)."]}